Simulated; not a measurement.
{"what": "Decomposition of CH2CHCHCH2 in the gas", "formula": "C4H6", "about": "The first step by which one uncharged molecule falls into two, in the gas, which competes with atomic layer deposition. Routes of several steps, chains of radicals, reactions between molecules and those on surfaces weren't searched, and any of them can be far faster. The molecule is a precursor, a co-reactant or a possible by-product of a cycle that deposits a conductor, and may never have been made. Formulas show which atoms are joined, and no multiple bonds.", "method": {"program": "The DFT code, in Gaussian basis sets, with all electrons and scalar relativity (X2C), but for the values that are marked as in plane waves.", "search": "The learned potential OrbMol-v2 searched each species' shapes, conformers and spins. It also ranked the breaking of every bond outside a ring, and the usual eliminations, in which an atom or group moves through a ring of up to six to another that then leaves. It sought the saddles of up to six with low products. DFT followed the loss of each ligand from a metal, and what the potential found likeliest of the rest. Retro-ene steps, those that break two bonds of a ring, and most within one alkyl group weren't searched.", "structures": "The lowest few forms of each low spin, and the saddles, were relaxed in PBE0-D3(BJ), which also gave the harmonic vibrations. That used x2c-TZVPPall on C and H, and the energies' basis on other atoms.", "energies": "Single points on those structures, each with a search for lower electronic states, in x2c-TZVPPall (quadruple zeta from K on) with added diffuse functions, and with no counterpoise correction. Open shells are unrestricted, and so is a singlet where that lowers it. Each species has the spin that is lowest in ωB97M-V, which is the main method, and a saddle has the molecule's. ωB97M(2) is a double hybrid, which can fail badly for a partly filled d shell.", "CCSD(T)": "On restricted Hartree–Fock orbitals, in x2c-TZVPPall, plus MP2's change on going to x2c-QZVPPall with added diffuse functions. Hf to Hg instead have cc-pwCVTZ-PP and cc-pwCVQZ-PP, with core potentials. The valence is correlated, with any shells just under it. It isn't extrapolated to a complete basis.", "plane_waves": "Four functionals that are used on metals' surfaces are shown for comparison, and enter no rate. They are PAW single points on the same structures and spins, with 10 Å or more between periodic images, and cutoffs centred on 510 or 570 eV. RPBE has no dispersion, and optB88-vdW is close kin to rev-vdW-DF2, so their agreement shows little.", "thermal_terms": "An ideal gas of rigid rotors with unscaled harmonic vibrations, in one conformer. The entropy of modes under about 100 cm⁻¹ is damped by Grimme's formula. All the methods share these terms, and the spin–orbit shift.", "charges_and_bond_orders": "Intrinsic charges come from the DFT code's own form of intrinsic atomic orbitals, and bond orders are Wiberg–Mayer indices in similar orbitals.", "rates": "A channel with a saddle has transition-state theory's rate, with no tunnelling. One without is a rough ceiling, as no path was calculated: the equilibrium constant, times the rate at which its products would rejoin at every collision of hard spheres 5 Å across. That ceiling and kT/h cap every channel. A barrier to rejoining, a change of spin or the need to line up can make the real rate lower by powers of ten. Each is then slowed to 100 Pa of N2 by Lindemann and Hinshelwood's formula, with strong collisions and harmonic states. They're forward rates alone, and an error of 10 kJ/mol changes one 8-fold at 300 °C. The shared entropies' error can be tenfold too, and isn't in the spread."}, "check_against_measurements": "On 36 measured main-group bond enthalpies (nearly all to H, halogens or alkyls, and none of them to Ga or In), ωB97M-V is off by a mean of 10 kJ/mol (3.1%), and passes the marks that were set beforehand. A check on 9 measured activation energies (of β-hydride elimination from alkyls of B, Al and Ga, and of the decay of SiH4, Si2H6 and GeH4) missed its marks, as only 5 gave a saddle in PBE0. With ωB97M-V added for such saddles, 9 of the same cases give one, and ωB97M-V is off by a mean of 10 kJ/mol (6.3%), and most on Si2H6, whose saddle lies under its products. Its changes between like molecules are 83% off, and too few are clear for a verdict. Against 5 measured rates of silanes' and aluminium alkyls' eliminations at high pressure, the rates were off by a mean factor of 18.1 in ωB97M-V, 19.8 in PBE0-D3(BJ) and 86.0 in r²SCAN-D4. As free-energy barriers, in ωB97M-V, 8 differences between them of over 0.2 eV (0.68 on average) were 29% off, and 100% had the right sign. So ωB97M-V missed our pass mark (tenfold, with differences under 50% off and 85% right in sign). No transition metal's rate was checked, nor the slowing at low pressure.", "searched": {"starts_of_the_molecule": 32, "channels_ranked_by_the_learned_potential": 6, "saddles_sought": 2, "saddles_that_it_found": 1}, "doubts": ["A molecule with a ring or a multiple bond often falls apart fastest by a shift of hydrogen, a retro-ene step or its ring's opening, which the total lacks.", "Some of these results are doubtful; see the notes after them."], "channels": [{"reaction": "CH2CHCHCH2 → CH2CHCCH2 + H", "how": "a covalent bond breaks", "products_less_the_molecule": {"enthalpy_at_298_K_kJ_per_mol": {"ωB97M-V": 413.6, "PBE0-D3(BJ)": 398.1, "r²SCAN-D4": 389.2, "ωB97M(2)": 422.4, "CCSD(T)": 423.4}, "agreement": "They agree on its sign, and span 34 kJ/mol, or 8% of ωB97M-V's.", "the_same_in_plane_waves": {"rev-vdW-DF2": 405.6, "r²SCAN+rVV10": 389.4, "optB88-vdW": 402.7, "RPBE": 381.7}, "PBE0-D3(BJ)_entropy_at_298_K_and_1_bar_J_per_mol_K": 129}, "ceiling_on_the_forward_rate_at_300_°C": {"log10_per_s_in_100_Pa_of_N2": {"ωB97M-V": -20.2, "PBE0-D3(BJ)": -18.8, "r²SCAN-D4": -18.0, "ωB97M(2)": -21.0, "CCSD(T)": -21.1}, "in_ωB97M-V": {"at_high_pressure": {"log10_per_s": -20.2, "Arrhenius_energy_kJ_per_mol": 417, "log10_of_the_prefactor_per_s": 17.8}, "log10_of_the_share_of_10_Pa_of_this_reactant_that_this_step_alone_would_split_at_equilibrium": -13.4}}}, {"reaction": "CH2CHCHCH2 → CH2CHCHCH + H", "how": "a covalent bond breaks", "products_less_the_molecule": {"enthalpy_at_298_K_kJ_per_mol": {"ωB97M-V": 468.3, "PBE0-D3(BJ)": 453.5, "r²SCAN-D4": 446.4, "ωB97M(2)": 470.4, "CCSD(T)": 466.6}, "agreement": "They agree on its sign, and span 24 kJ/mol, or 5% of ωB97M-V's.", "the_same_in_plane_waves": {"rev-vdW-DF2": 462.9, "r²SCAN+rVV10": 446.2, "optB88-vdW": 459.0, "RPBE": 439.9}, "PBE0-D3(BJ)_entropy_at_298_K_and_1_bar_J_per_mol_K": 125}, "ceiling_on_the_forward_rate_at_300_°C": {"log10_per_s_in_100_Pa_of_N2": {"ωB97M-V": -25.4, "PBE0-D3(BJ)": -24.1, "r²SCAN-D4": -23.4, "ωB97M(2)": -25.6, "CCSD(T)": -25.3}, "in_ωB97M-V": {"at_high_pressure": {"log10_per_s": -25.4, "Arrhenius_energy_kJ_per_mol": 471, "log10_of_the_prefactor_per_s": 17.5}, "log10_of_the_share_of_10_Pa_of_this_reactant_that_this_step_alone_would_split_at_equilibrium": -16.0}}}, {"reaction": "CH2CHCHCH2 → CH2CCCH2 + H2", "how": "H moves from C to H through a ring of 4 atoms, and the bond between that H and C breaks", "products_less_the_molecule": {"enthalpy_at_298_K_kJ_per_mol": {"ωB97M-V": 213.1, "PBE0-D3(BJ)": 216.3, "r²SCAN-D4": 197.9, "ωB97M(2)": 218.2, "CCSD(T)": 212.4}, "agreement": "They agree on its sign, and span 20 kJ/mol, or 10% of ωB97M-V's.", "the_same_in_plane_waves": {"rev-vdW-DF2": 182.4, "r²SCAN+rVV10": 199.2, "optB88-vdW": 179.6, "RPBE": 172.6}, "PBE0-D3(BJ)_entropy_at_298_K_and_1_bar_J_per_mol_K": 121}, "saddle": {"notes": "It's the lowest of 32 tries with the learned potential, refined in PBE0-D3(BJ). It was followed downhill to both sides in PBE0-D3(BJ).", "over_the_molecule": {"enthalpy_at_298_K_kJ_per_mol": {"ωB97M-V": 479.4, "PBE0-D3(BJ)": 465.4, "r²SCAN-D4": 450.7, "ωB97M(2)": 492.5, "CCSD(T)": 482.8}, "agreement": "They agree on its sign, and span 42 kJ/mol, or 9% of ωB97M-V's.", "the_same_in_plane_waves": {"rev-vdW-DF2": 427.8, "r²SCAN+rVV10": 451.3, "optB88-vdW": 434.3, "RPBE": 427.7}, "PBE0-D3(BJ)_entropy_at_298_K_and_1_bar_J_per_mol_K": 10}, "in_PBE0-D3(BJ)": {"imaginary_wavenumber_cm⁻¹": 1972, "breaking": [{"bond": "C–H", "length_Å": 1.516, "PBE0_order": 0.38}, {"bond": "C–H", "length_Å": 1.517, "PBE0_order": 0.38}], "forming": [{"bond": "H–H", "length_Å": 1.005, "PBE0_order": 0.41}], "atoms_Å": "C 0.000 0.000 0.000; H -0.670 0.848 0.038; H 1.066 0.187 0.069; C -0.466 -1.216 -0.179; H -1.261 -1.552 -1.426; C -0.230 -2.549 -0.233; H -0.667 -2.326 -1.667; C -0.359 -3.735 0.321; H -0.994 -3.882 1.187; H 0.133 -4.599 -0.104"}}, "forward_rate_at_300_°C": {"log10_per_s_in_100_Pa_of_N2": {"ωB97M-V": -30.0, "PBE0-D3(BJ)": -28.7, "r²SCAN-D4": -27.4, "ωB97M(2)": -31.2, "CCSD(T)": -30.3}, "in_ωB97M-V": {"at_high_pressure": {"log10_per_s": -30.0, "Arrhenius_energy_kJ_per_mol": 487, "log10_of_the_prefactor_per_s": 14.3}, "log10_of_the_share_of_10_Pa_of_this_reactant_that_this_step_alone_would_split_at_equilibrium": -4.5}}}, {"reaction": "CH2CHCHCH2 → CH2CHCCH + H2", "how": "an elimination", "products_less_the_molecule": {"enthalpy_at_298_K_kJ_per_mol": {"ωB97M-V": 185.2, "PBE0-D3(BJ)": 202.5, "r²SCAN-D4": 191.1, "ωB97M(2)": 181.5, "CCSD(T)": 179.4}, "agreement": "They agree on its sign, and span 23 kJ/mol, or 12% of ωB97M-V's.", "the_same_in_plane_waves": {"rev-vdW-DF2": 177.2, "r²SCAN+rVV10": 191.7, "optB88-vdW": 173.6, "RPBE": 169.4}, "PBE0-D3(BJ)_entropy_at_298_K_and_1_bar_J_per_mol_K": 131}, "saddle": "In 48 tries the learned potential found no saddle that joins these, which doesn't show that there is none. It has no rate."}], "these_channels_together": {"conditions": "10 Pa of the vapour in 100 Pa of N2. In ωB97M-V at 300 °C the fastest is CH2CHCHCH2 → CH2CHCCH2 + H, which has only a ceiling. It's for single molecules, with no oligomer counted.", "fastest_of_them_at_300_°C": "the same in every method", "log10_of_the_ceiling_on_the_forward_rate_per_s": {"100 °C": {"ωB97M-V": -40.5, "PBE0-D3(BJ)": -38.3, "r²SCAN-D4": -37.1, "ωB97M(2)": -41.7, "CCSD(T)": -41.9}, "200 °C": {"ωB97M-V": -28.2, "PBE0-D3(BJ)": -26.5, "r²SCAN-D4": -25.5, "ωB97M(2)": -29.2, "CCSD(T)": -29.3}, "300 °C": {"ωB97M-V": -20.2, "PBE0-D3(BJ)": -18.8, "r²SCAN-D4": -18.0, "ωB97M(2)": -21.0, "CCSD(T)": -21.1}, "400 °C": {"ωB97M-V": -14.6, "PBE0-D3(BJ)": -13.4, "r²SCAN-D4": -12.7, "ωB97M(2)": -15.2, "CCSD(T)": -15.3}}, "spread_across_methods_in_powers_of_ten": {"100 °C": 4.8, "200 °C": 3.8, "300 °C": 3.1, "400 °C": 2.7}, "°C_at_which_the_ceiling_on_the_forward_rate_reaches_0.01_per_s": {"ωB97M-V": "over 800", "PBE0-D3(BJ)": 785, "r²SCAN-D4": 765, "ωB97M(2)": "over 800", "CCSD(T)": "over 800"}, "°C_at_which_CH2CHCHCH2 → CH2CHCCH2 + H_alone_would_split_1%_of_10_Pa_of_its_reactant_at_equilibrium": {"ωB97M-V": "over 800", "PBE0-D3(BJ)": "over 800", "r²SCAN-D4": "over 800", "ωB97M(2)": "over 800", "CCSD(T)": "over 800"}}, "species": [{"species": "CH2CHCHCH2", "spin_in_ωB97M-V": "singlet", "in_PBE0-D3(BJ)": {"bond_lengths_Å": {"C–H": [1.08, 1.09], "C–C": [1.33, 1.45]}, "dipole_moment_D": 0.0, "highest_filled_level_eV": -6.83, "orbital_gap_eV": 5.91, "zero_point_energy_kJ_per_mol": 224.0, "entropy_at_298_K_J_per_mol_K": 277, "atoms_Å": "C 0.000 0.000 0.000; H -0.513 0.907 0.292; H 0.937 0.111 -0.536; C -0.493 -1.204 0.284; H -1.434 -1.285 0.823; C 0.150 -2.450 -0.082; H 1.091 -2.369 -0.620; C -0.343 -3.654 0.203; H -1.278 -3.766 0.740; H 0.170 -4.561 -0.090"}}, {"species": "CH2CHCCH2", "spin_in_ωB97M-V": "doublet", "in_PBE0-D3(BJ)": {"bond_lengths_Å": {"C–H": [1.08, 1.09], "C–C": [1.29, 1.34, 1.39]}, "atoms_Å": "C 0.000 0.000 0.000; H -0.118 1.074 -0.130; H -0.671 -0.482 0.708; C 0.893 -0.671 -0.656; C 1.821 -1.367 -1.335; H 2.797 -1.459 -0.862; C 1.630 -1.966 -2.573; H 0.679 -1.902 -3.082; H 2.434 -2.508 -3.049"}}, {"species": "H", "spin_in_ωB97M-V": "doublet"}, {"species": "CH2CHCHCH", "spin_in_ωB97M-V": "doublet", "in_PBE0-D3(BJ)": {"bond_lengths_Å": {"C–H": [1.08, 1.09], "C–C": [1.31, 1.33, 1.45]}, "atoms_Å": "C 0.000 0.000 0.000; H -0.472 -0.958 0.150; C -0.073 0.995 -0.852; H -0.787 0.924 -1.680; C 0.724 2.209 -0.797; H 1.433 2.284 0.021; C 0.620 3.197 -1.683; H -0.081 3.143 -2.509; H 1.230 4.088 -1.611"}}, {"species": "CH2CCCH2", "spin_in_ωB97M-V": "singlet", "in_PBE0-D3(BJ)": {"bond_lengths_Å": {"C–H": [1.08], "C–C": [1.26, 1.31]}, "atoms_Å": "C 0.000 0.000 0.000; H -0.015 1.059 0.235; H -0.950 -0.522 -0.023; C 1.124 -0.625 -0.248; C 2.208 -1.230 -0.485; C 3.332 -1.855 -0.733; H 3.348 -2.913 -0.968; H 4.283 -1.333 -0.711"}}, {"species": "H2", "spin_in_ωB97M-V": "singlet", "in_PBE0-D3(BJ)": {"bond_lengths_Å": {"H–H": [0.74]}, "atoms_Å": "H 0.000 0.000 0.000; H -0.017 0.678 -0.309"}}, {"species": "CH2CHCCH", "spin_in_ωB97M-V": "singlet", "in_PBE0-D3(BJ)": {"bond_lengths_Å": {"C–H": [1.06, 1.08, 1.09], "C–C": [1.2, 1.33, 1.42]}, "atoms_Å": "C 0.000 0.000 0.000; H 0.383 0.428 -0.895; C -0.434 -0.493 1.008; C -0.941 -1.040 2.213; H -1.002 -0.359 3.057; C -1.332 -2.305 2.354; H -1.711 -2.665 3.302; H -1.283 -3.006 1.531"}}], "relaxed_again_in_plane_waves": {"method": "From the same search, relaxed in rev-vdW-DF2 with the spin held, and with vibrations by finite differences. Its entropy is harmonic, at 1 bar, with softer modes raised to 50 cm⁻¹.", "species": [{"species": "CH2CHCHCH2", "in_rev-vdW-DF2": {"spin": "singlet", "entropy_at_298_K_J_per_mol_K": 278, "wavenumbers_cm⁻¹_(imaginary_as_negative)": "174 291 508 522 755 883 894 895 959 974 1019 1198 1276 1280 1373 1430 1600 1646 3034 3046 3051 3052 3140 3140"}}]}, "notes_on_the_results": {"doubts": ["The total lacks CH2CHCHCH2 → CH2CHCCH + H2, which has no rate but may be faster."]}, "run_times": ["search over shapes, conformers and spins, with the learned potential OrbMol-v2, 6 runs (2 to 10 atoms): 13 to 38 s each on 4 vCPUs (AMD EPYC, Intel Xeon).", "rev-vdW-DF2 relaxations and vibrations in plane waves, in the DFT code (10 atoms): 438 s on 8 vCPUs (AMD EPYC).", "single points in four functionals in plane waves, in the DFT code, 9 runs (1 to 10 atoms): 44 to 149 s each on 8 vCPUs (AMD EPYC).", "PBE0-D3(BJ) relaxations and vibrations, in the DFT code, 7 runs (1 to 10 atoms): 3 to 47 s each on 4 vCPUs (AMD EPYC).", "single points in four functionals, with PBE0's charges and bond orders, in the DFT code, 8 runs (1 to 10 atoms): 4 to 59 s each on 4 vCPUs (AMD EPYC).", "survey of the ways to fall apart, with the learned potential OrbMol-v2 (10 atoms): 24 s on 4 vCPUs (AMD EPYC).", "CCSD(T) in a triple-zeta basis, and MP2 in a quadruple-zeta one, in the DFT code, 6 runs (8 to 10 atoms): 13 to 63 s each on 8 vCPUs (AMD EPYC).", "CCSD(T) in a triple-zeta basis, and MP2 in a quadruple-zeta one, in the DFT code, 2 runs (1 to 2 atoms): 2 to 3 s each on 4 vCPUs (AMD EPYC).", "search for a saddle point, with the learned potential OrbMol-v2, 2 runs (10 atoms): 138 to 177 s each on 4 vCPUs (AMD EPYC, Intel Xeon).", "PBE0-D3(BJ) saddle search and vibrations, in the DFT code (10 atoms): 67 s on 4 vCPUs (AMD EPYC)."]}